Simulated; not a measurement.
{"formula": "Y6IrS5", "space_group": "C2/m", "property": "Bader charges", "method": {"name": "r²SCAN, with Bader's analysis of the density", "program": "our DFT code", "known_error": "In our tests on over 100 crystals, our DFT code's and VASP's mean charges of an element differed by 0.01 e in the median, and by about 0.3 e at most, in perchlorates, where our DFT code's match a calculation with all the electrons."}, "notes": ["A Bader charge is not an oxidation state: in a salt it's usually smaller, and in an alloy it also counts how the atoms share the space.", "Our own script averages the atoms' charges, and gives any maximum of the density on a bond between two like atoms of a non-metal or metalloid to those atoms.", "Electrons between the atoms, as in an electride, count as an atom's unless the density has a maximum there.", "The values leave out spin–orbit coupling."], "structure": {"cell": {"a": 6.88, "b": 11.915, "c": 6.845, "beta": 109.56}, "sites": [["Y", "4i", 0.2429, 0, 0.7559], ["Y", "8j", 0.2423, 0.1622, 0.2421], ["Ir", "2a", 0, 0, 0], ["S", "2d", 0, 0.5, 0.5], ["S", "4g", 0, 0.3341, 0], ["S", "4h", 0, 0.1728, 0.5]], "relaxed_in": "r²SCAN", "starting_structure": "a calculated one from the Alexandria database"}, "values": {"mean_charges_e": {"Y": 1.77, "Ir": -2.65, "S": -1.6}, "mean_basin_volumes_Å3": {"Y": 15.2, "Ir": 34.5, "S": 27.7}}, "ground_state": {"method": "r²SCAN", "program": "our DFT code", "energy_above_hull_meV_per_atom": 0, "magnetic_order": "none"}, "run_times": {"this_property": ["Our DFT code, r²SCAN single point with Bader charges (12 atoms, 392 k-points): 18 s on 16 vCPUs (AMD EPYC)."]}}